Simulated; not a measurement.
{"formula": "Y2AlSi2", "space_group": "Immm", "property": "barrier to an atom's migration", "of": {"atom": "Si", "mechanism": "interstitial", "path": "the easiest that leads in all three directions"}, "method": {"name": "r²SCAN in a supercell, on paths from nudged elastic bands in the learned potential PET-MAD", "program": "The DFT code, with UPET 0.3.1 and ASE 3.30 for the paths", "known_error": ""}, "notes": ["The barrier is the least energy, above the lowest form of one isolated interstitial, at which the hops that were found join into one network in three directions. The energy to make the interstitial, its binding to other defects, and zero-point motion are left out.", "The supercell has 60 atoms and repeats every 10.5 Å, with the crystal's lattice held. The interstitial is neutral, since the crystal is a metal.", "The potential's own figures, the hops' lengths and the size corrections come from structures that the learned potential PET-MAD relaxed and DFT didn't. The potential was trained on r²SCAN.", "Each energy has its own size correction, for the strain between the defect and its periodic copies, which the potential finds in a cell of 240 atoms.", "The limiting hop is that of DFT's path, and needn't be the one that sets the potential's own barrier.", "The search follows a limited number of forms and hops, and can miss a lower path.", "Fixed settings of the search for hops, unless a run says otherwise: BFGS relaxes the defect's forms to 0.015 eV/Å or for 150 steps, whichever comes first. Each hop is first relaxed halfway along, in up to 5 of the roomiest ways past the atoms in between. Only hops that may bear on a barrier, and a few more, get a band, by one of those ways. Another way gets one only if its middle lies below that band's top, so a lower way can be missed. A band starts with 5 to 9 images between its ends, and has springs of 1 eV/Å² and the improved tangent. FIRE moves it to 0.3 eV/Å or for 25 steps, and then, with its top image climbing and looser limits for the others, to 0.04 eV/Å or for 80 steps. A band that passes a resting place is split there. A top image that hasn't settled is then moved on its own, by BFGS. A hop is given up if its ends relax to other places, if over 0.12 eV/Å is left on its top image, or if an atom jumps over 2.2 Å between images. In a larger cell BFGS relaxes each form and saddle to 0.01 eV/Å or for 110 steps, with a saddle kept from moving along its unstable mode, or along its band if none is found. It counts as lost there if its fastest atom's distance to one of its 4 nearest neighbours changes by over 0.3 Å. Any band still running 120 minutes into the search is stopped, and so is any relaxation at 180 minutes.", "Fixed settings of the denser bands in PET-MAD: up to 12 hops that still have no saddle, and may decide the easiest path or the barrier that was asked for, get such bands from two starts, and keep the lower. Those have 7 to 35 images between their ends, whatever number the run has set, and springs of 5 eV/Å². FIRE moves them whole for up to 250 steps, and only then do their top images climb, by BFGS. They are given up 220 minutes into the search, and in this potential the search's other two limits on time are 180 minutes longer than usual.", "Fixed settings of DFT's correction of a hop: it takes up to 10 quasi-Newton steps, which start from the potential's force constants and move no atom over 0.2 Å. They end once the next is predicted to change the energy by under 0.02 eV, or 0.06 after the last that is allowed, and that change is added. A saddle whose first forces reach 0.15 eV/Å (rms) is also tested by a step off it, if any step is left."], "caution": "Some of these results are doubtful; see the notes after them.", "values": {"barrier_in_all_three_directions_eV": 1.66, "hops_calculated_in_DFT": [{"between": "form A and form B", "atoms_move_by_Å": [3.48, 2.39], "saddle_above_the_lowest_form_eV": 1.66}, {"between": "form A and form B", "atoms_move_by_Å": [2.39, 2.09], "saddle_above_the_lowest_form_eV": 1.67}], "neighbours_of_the_atom_that_moves_farthest": {"at_the_limiting_saddle": "2 Si at 2.22 to 2.39 Å and 1 Al at 2.24 Å", "nearest_other_atom_there": "Y at 2.55 Å"}, "size_correction_in_the_barrier_eV": -0.12, "by_the_learned_potential_alone": {"barrier_in_all_three_directions_eV": 1.39, "energies_along_the_limiting_hop_without_size_correction_eV": [0.0, 0.39, 0.92, 1.27, 1.53, 1.28, 1.02, 0.73, 0.34], "limiting_hop_bows_by_Å": 1.0}}, "structure": {"cell": {"a": 4.076, "b": 5.706, "c": 8.755}, "sites": [["Y", "4i", 0, 0, 0.2894], ["Al", "2b", 0, 0.5, 0.5], ["Si", "4g", 0, 0.2898, 0]], "relaxed_in": "r²SCAN", "starting_structure": "a measured one from the Crystallography Open Database"}, "ground_state": {"method": "r²SCAN", "program": "dft", "energy_above_hull_meV_per_atom": 0, "magnetic_order": "none"}, "notes_on_the_results": {"notes": ["As the potential relaxes it, without DFT, the interstitial can rest in several forms. Form A is at (0.50, 0.20, 0.00), with 1 Al at 2.22 Å and 2 Si at 2.30 Å (1 atom of Al has moved 1.1 Å). Form B, which is 0.28 eV higher, is at (0.00, 0.50, 0.24), with 2 Si at 2.42 Å, 4 Y at 2.54 to 2.83 Å and 1 Al at 2.55 Å.", "The path also needs 1 other kind of hop, with a lower saddle, which this calculation left to the potential.", "On the potential's interstitial and saddle, r²SCAN found forces of 0.14 eV/Å (rms). Relaxing them in r²SCAN moved atoms by up to 0.18 Å. That took 1 step for the interstitial and 1 step for the saddle.", "Of 15 candidate hops, the potential has a finished band for 12. The search dropped 2 of the 15 beforehand, for lying over about 5 eV halfway or for sliding to another resting place. With no correction for the cell's size, it has the limiting hop's top at 1.53 eV. The lowest hops that this calculation left to the potential are one from form A to form A, of 2.33 Å along b, with its top at 0.82 eV; one from form A to form B, of 2.58 Å in the bc plane, at 0.89 eV; one from form A to form A, in which 2 atoms move together, by 2.10 and 2.09 Å, at 0.95 eV. Those with no finished band include one from form A to form A, of 3.38 Å along b, whose roughly relaxed middle lies at 3.62 eV.", "The easiest path, which crosses the crystal along a, takes 1.26 eV, by a calculation that rests partly on structures which only the potential relaxed.", "In the supercell the potential has 0.95 eV for the saddle that limits its own easiest path, and on the same structures, with no atom moved, a second potential, PET-OMat, has 0.85 eV."]}, "run_times": {"this_property": ["The learned potential PET-MAD, relaxations and nudged elastic bands for an interstitial's hops, then single points of the smaller cell in PET-OMat (61 atoms, at least 12 paths, minima and saddles relaxed again with 241 atoms): 76 min on 16 vCPUs (Intel Xeon).", "The learned potential PET-MAD, finite-difference Hessian to precondition DFT's steps, 3 runs (61 atoms): 36 to 41 s each on 4 vCPUs (Intel Xeon), summing to 1.9 min.", "r²SCAN single point, 6 runs (61 atoms, 48 k-points): 36 s to 2.2 min each on 16 vCPUs (AMD EPYC), summing to 7.3 min.", "Together these used 22 vCPU-hours."]}}